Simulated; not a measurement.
{"formula": "Mg2InSbN4", "space_group": "Pmn2_1", "property": "point defect", "of": {"defect": "Al on Mg's site"}, "method": {"name": "r²SCAN supercell at one k-point, searched from several starting structures in PBEsol, corrected for its size, and set against HSE06's band edges", "program": "VASP 6.6.1, with our DFT code for the band edges and the permittivity, and pydefect 0.10.1 for the correction", "known_error": "Twenty donors' levels were 0.15 eV from measured ones on average, but the seven deeper than 0.1 eV were 0.4 off and the worst 1.4; formation energies were 0.5 eV off for Schottky and Frenkel pairs, nearly all in halides, and a like calculation of neutral oxygen vacancies was 0.8 eV off."}, "notes": ["Charges from +1 to −1 were calculated, in a supercell of 64 atoms whose images lie 10.6 Å apart. There, at one mean-value k-point, away from Γ, VASP relaxed ten defect structures with PBEsol, and then, with r²SCAN, the best at each charge that the defect held. A relaxation stops, often at its first step in the second functional, once it is predicted to gain under 4 meV more in the first or 8 meV in the second, and that gain is counted. One that runs out of steps may have up to 50 meV left. The size correction (after Kumagai and Oba) uses a static permittivity of 8.4 to 10.4 by axis.", "Only the nearest neighbours are listed, so longer bonds may be left out.", "The remaining notes are on the crystal's structure and ground state.", "The gap in r²SCAN is typically 20 to 30% too narrow, by our tests."], "caution": "Some of these results are doubtful; see the notes after them.", "structure": {"cell": {"a": 6.831, "b": 5.943, "c": 5.486}, "sites": [["Mg", "4b", 0.2492, 0.167, 0], ["In", "2a", 0, 0.3351, 0.4989], ["Sb", "2a", 0, 0.6701, 0.9952], ["N", "2a", 0, 0.349, 0.1022], ["N", "2a", 0, 0.6779, 0.632], ["N", "4b", 0.2355, 0.8337, 0.1177]], "relaxed_in": "r²SCAN", "starting_structure": "a calculated one from the Alexandria database"}, "values": {"host_band_gap_eV": 2.24, "stable_charges": [1, 0], "transition_levels": [{"charges": "+1/0", "above_valence_band_eV": 2.21, "below_conduction_band_eV": 0.03, "kind": "shallow donor"}], "formation_energy_with_fermi_level_at_valence_band_top_eV": {"+1": -1.27, "0": 0.94}, "formation_energy_with_fermi_level_in_mid_gap_eV": -0.15, "growth_for_these_energies": {"chemical_potentials_from_elements_at_0_K_eV": {"Al": -3.26, "Mg": -1.54}, "in_equilibrium_with": ["solid Mg₃N₂ from the Materials Project", "solid AlN from the Materials Project"]}}, "ground_state": {"method": "r²SCAN", "program": "our DFT code", "energy_above_hull_meV_per_atom": 7, "magnetic_order": "none"}, "notes_on_the_results": {"notes": ["Aligned by the mean electrostatic potential, HSE06's valence-band top lies 0.54 eV below r²SCAN's, and its conduction-band bottom 0.16 eV above r²SCAN's, whose gap is 1.55 eV with the supercell's settings. These values leave out spin–orbit coupling, which hardly changes the ground state's gap. Unless it is said below, a deep level stays put while those edges move, so its depth changes by that edge's shift.", "The level (+1/0) is shallow: no deeper state of its electron was found by a search that began in PBEsol, and a hydrogen-like model with a calculated band mass of 0.18 free-electron masses binds it by roughly 0.028 eV.", "At a charge of +1, it has 4 N at 1.93 Å, where Mg had 4 N at 2.09 Å.", "By these energies the crystal can't form from N₂ at 1000 K and 1 bar (−1.03 eV for N), so, of the growths that its competing phases allow, the one that needs the least of that gas is taken, whether or not it is the best. These energies put the crystal 1 meV per atom above its competing phases of other formulas, which is within the functional's error, so it is taken as level with them, which narrows the chemical potentials' range or fixes them.", "At a charge of −1 the extra electrons spread widely from each of the search's usual starting structures that settled in PBEsol, whose conduction band lies too low. So four distorted starting structures were relaxed again at a k-point where that band lies 0.92 eV higher. None gave a settled structure with those electrons localised in the gap. A DX centre isn't ruled out.", "With the Fermi level less than 1.27 eV above the valence-band top its energy is below zero, so it would form until it had pushed the Fermi level back."]}, "run_times": {"this_property": ["Our DFT code, r²SCAN single point (16 atoms, 48 k-points): 11 s on 4 vCPUs (AMD EPYC).", "Our DFT code, HSE06 single point (16 atoms, 54 k-points): 61 s on 16 vCPUs (AMD EPYC).", "Our DFT code, r²SCAN single point with band energies (16 atoms, 108 k-points, bands at 4 k-points): 18 s on 4 vCPUs (AMD EPYC).", "Our DFT code, r²SCAN DFPT Γ-point phonons, permittivity and Born charges with their ground state (16 atoms, 72 k-points, 336-point k-mesh for the density and further k-points of its own for the field's response): 2.9 min on 16 vCPUs (AMD EPYC).", "pydefect, finite-size charge corrections, 9 runs: 2 to 3 s each on 4 vCPUs (AMD EPYC), summing to 25 s.", "Its runs, timed or not, include those on the perfect crystal, and any on an element, but not those behind its hull of competing phases."]}}